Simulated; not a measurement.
{"formula": "ErVO4", "space_group": "I4_1/amd", "property": "the elastic constants, and the bulk, shear and Young's moduli", "method": {"name": "small strains, starting from the crystal as relaxed in revTPSS", "program": "VASP 6.6.1", "run_in": "revTPSS", "as_run": ["VASP strained the relaxed crystal, in revTPSS."], "in_general": "The cell is strained slightly along each independent direction, its atoms are relaxed, and the elastic constants are read from the stresses, in the ground state's own method and magnetic order. The moduli are Hill's means for a dense polycrystal at 0 K. They say how a perfect crystal gives at first, and nothing of when it yields or breaks. Our DFT code, VASP or ABINIT gives the forces and stresses, and our own scripts fit the constants to them. Outside our DFT code they also relax the atoms, and they correct VASP's stress for its cutoff.", "caveats": ["Our PAW files hold the 4f electrons of Er in the core, as those of a trivalent ion, so its 4f moments and levels are left out unless a method treats that shell by name."]}, "notes": ["VASP strained the relaxed crystal, in revTPSS."], "caution": "Some of these results are doubtful; see the notes after them.", "values": {"bulk_modulus_in_GPa": 139, "shear_modulus_in_GPa": 53, "Young's_modulus_in_GPa": 140}, "structure": {"origin_choice": 2, "cell": {"a": 7.098, "c": 6.241}, "sites": [["Er", "4a", 0, 0.75, 0.125], ["V", "4b", 0, 0.25, 0.375], ["O", "16h", 0, 0.0643, 0.199]], "relaxed_in": "revTPSS", "starting_structure": "a measured one from the Crystallography Open Database"}, "notes_on_the_results": {"notes": ["Elastic constants in GPa (atoms relaxed under strains of about 1%, x along a and y in the plane of a and b): C₁₁ = 251, C₁₂ = 50.2, C₁₃ = 86.3, C₃₃ = 318, C₄₄ = 47.2, C₆₆ = 18.5.", "A polycrystal, by Hill's mean: bulk modulus 139 GPa, shear modulus 52.6 GPa, Young's modulus 140 GPa, Poisson's ratio 0.33. The crystal is so anisotropic that the mean is only a rough guide, since Reuss's and Voigt's bounds put the shear modulus between 42.8 and 62.4 GPa."]}, "run_times": {"this_calculation": ["The learned potential PET-OMat, finite-difference Hessian to precondition DFT's relaxation, 4 runs (12 atoms): 7 to 8 s each on 4 vCPUs (AMD EPYC), summing to 30 s.", "VASP, revTPSS relaxation in a fixed cell for the elastic constants, 4 runs (12 atoms, 5×5×5 k-mesh): from 2.9 min (3 steps) to 9.8 min (5 steps) on 16 vCPUs (AMD EPYC), summing to 24 min.", "Together these used 6.3 vCPU-hours."]}}